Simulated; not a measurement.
{"formula": "BaScSn", "space_group": "P4/nmm", "property": "magnetic ground state among collinear orders", "method": {"name": "r²SCAN", "program": "dft", "known_error": "On metals with no moment on V to Ni or in an f shell in our tests, it told rightly whether a magnet has a net moment or is an antiferromagnet in 4 of 7, gave moments to 7 of 18 that have no magnetic order, and made weak magnets' moments several times too large. Its competing phases and elements may have used any of our builds. Put on one zero, their energies agreed within 0.13 meV per atom in nine of ten, but about one magnetic run in fifty ended in another state."}, "notes": ["The moments are spins alone, and a site's is that within a sphere whose radius is about 0.4 of its atom's shortest bond.", "The values with spin–orbit coupling rest on a further run, with no atom moved and the spins started along c. All the others leave it out.", "r²SCAN can give a metal moments that are too large, or that the real one lacks, and can choose the wrong order."], "caution": "Some of these results are doubtful; see the notes after them.", "structure": {"origin_choice": 2, "cell": {"a": 4.856, "c": 8.777}, "sites": [["Ba", "2c", 0.25, 0.25, 0.3446], ["Sc", "2a", 0.75, 0.25, 0], ["Sn", "2c", 0.25, 0.25, 0.7903]], "relaxed_in": "r²SCAN", "starting_structure": "a calculated one from the Alexandria database"}, "values": {"magnetic_order": "antiferromagnetic", "kind_of_order_is_decided_in_this_method": true, "net_moment_μB_per_formula_unit": 0.0, "site_moments_μB": {"Ba": [0.06, -0.06], "Sc": [0.47, -0.47], "Sn": [0.06, -0.06]}, "with_spin_orbit": {"sizes_of_spin_moments_μB": {"Sc": 0.47}}, "without_it_on_the_same_k_points": {"sizes_of_spin_moments_μB": {"Sc": 0.47}}, "list_of_orders": [{"order": "the ground state's order (spins opposed in none of the Sc–Sc pairs at 3.44 Å and all at 8.74 Å)", "energy_meV_per_magnetic_atom": -7.2}, {"order": "spins opposed in none of the Sc–Sc pairs at 3.44 Å and half at 8.74 Å", "energy_meV_per_magnetic_atom": -2.4}, {"order": "parallel spins", "energy_meV_per_magnetic_atom": 0}, {"order": "spins opposed in 1/4 of the Sc–Sc pairs at 3.44 Å and all at 8.74 Å", "energy_meV_per_magnetic_atom": 55}]}, "ground_state": {"method": "r²SCAN", "program": "dft", "energy_above_hull_meV_per_atom": 17}, "notes_on_the_results": {"notes": ["By their coarse meshes of k-points, the list's energies can be several meV off.", "Spins are parallel out to 7.68 Å, and opposed in all of the Sc–Sc pairs at 8.78 Å and in all at 9.42 Å. The spins form alternating (001) layers, 8.8 Å apart.", "This is the lowest state found from 11 collinear starts. The list's distances and energies, per Sc, are from rougher runs with fewer k-points, on the structure relaxed from parallel spins. With the two compared states relaxed and with the full k-points, this state lies 7.6 meV per Sc below parallel spins. The list leaves out further states, from +63 up."]}}